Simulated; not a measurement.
{"formula": "K2NaAlSb2", "space_group": "Ibam", "property": "relaxed structure and formation energy", "method": {"name": "r²SCAN+rVV10", "program": "dft"}, "notes": ["A learned potential took the relaxation's first steps, and DFT finished it. No distortion of lower symmetry was looked for, except any that an order of spins or orbitals brings, so the crystal may be unstable against one.", "The values with spin–orbit coupling rest on a further run, with no atom moved. All the others leave it out.", "The hull is built from a list of measured and predicted phases of these elements, in the same method. Most of those were relaxed by a learned potential and then loosely by DFT, which in a few left the potential's cell as it was.", "The formation energy is relative to bcc K, bcc Na, fcc Al and rhombohedral Sb.", "Our list of phases has no other structure of this formula, so none was compared.", "The gap in r²SCAN+rVV10 is typically 20 to 30% too narrow, by our tests."], "values": {"formation_energy_eV_per_atom": -0.607, "energy_above_hull_meV_per_atom": 0, "cohesive_energy_eV_per_atom": 2.66, "band_gap_eV": 1.36, "gap_is_direct": false, "least_direct_gap_eV": 1.54, "density_g_per_cm3": 3.23, "volume_Å3_per_atom": 31.86, "magnetic_order": "none", "formation_energy_with_spin_orbit_eV_per_atom": -0.607, "band_gap_with_spin_orbit_eV": 1.27, "least_direct_gap_with_spin_orbit_eV": 1.46, "dimensions_of_bonding": 3, "is_polar": false, "nearest_neighbours_Å": {"Al–Sb": 2.75, "Na–Sb": 3.11, "K–Sb": 3.51}, "neighbours": {"K": "6 Sb at 3.51 to 4.27 Å, 2 Na at 3.60 Å, 2 Al at 3.71 Å and 4 K (2 at 4.26 and 2 at 4.30 Å)", "Na": "4 Sb at 3.11 Å, 2 Na at 3.46 Å, 2 Al at 3.52 Å and 4 K at 3.60 Å", "Al": "4 Sb at 2.75 Å, 2 Al at 3.46 Å, 2 Na at 3.52 Å and 4 K at 3.71 Å", "Sb": "2 Al at 2.75 Å (78° apart), 2 Na at 3.11 Å and 5 K at 3.51 to 3.87 Å [1 more K at 4.27 Å]"}, "lowest_mixture_of_other_formulas": [{"formula": "K3Al2Sb3", "space_group": "Cmcm", "share_of_atoms": 0.593, "formation_energy_eV_per_atom": -0.523, "structure_is_by_analogy": true}, {"formula": "K6Na3AlSb4", "space_group": "P6_3/mmc", "share_of_atoms": 0.259, "formation_energy_eV_per_atom": -0.601, "structure_is_from": "the Materials Project"}, {"formula": "Na3Sb", "space_group": "P6_3/mmc", "share_of_atoms": 0.148, "formation_energy_eV_per_atom": -0.56, "structure_is_from": "the Materials Project"}], "energy_above_that_mixture_meV_per_atom": -58}, "structure": {"cell": {"a": 7.031, "b": 15.71, "c": 6.923}, "sites": [["K", "8j", 0.2335, 0.1714, 0], ["Na", "4a", 0, 0, 0.25], ["Al", "4b", 0.5, 0, 0.25], ["Sb", "8j", 0.2067, 0.4006, 0]], "relaxed_in": "r²SCAN+rVV10", "before_relaxation": {"source": "a calculated one from the Open Quantum Materials Database", "space_group": "Ibam", "cell": {"a": 7.098, "b": 15.926, "c": 7.008}, "sites": [["K", "8j", 0.235, 0.1716, 0], ["Na", "4a", 0, 0, 0.25], ["Al", "4b", 0.5, 0, 0.25], ["Sb", "8j", 0.2051, 0.4012, 0]]}}, "notes_on_the_results": {"notes": ["The relaxed crystal is itself among the listed phases, one from OQMD.", "No moments survive from a start with parallel spins.", "The band gap is indirect, from a point near k = (0.52, 0.11, 0) to a point near k = (0, 1, 0.24). The least direct gap lies at a point near k = (0, 1, 0.22). Here k is in the reciprocal axes of the conventional cell."], "on_the_method": {"known_error": "On compounds with a large volume per atom in our tests, it missed measured formation enthalpies by 0.06 eV per atom and volumes by 1.7% on average. Its competing phases and elements may have used any of our builds. Put on one zero, their energies agreed within 0.13 meV per atom in nine of ten, but about one magnetic run in fifty ended in another state."}}, "run_times": {"relaxation_and_ground_state": ["The learned potential PET-MAD, first guess at the structure, which DFT may not use (12 atoms): 13 s on 4 vCPUs (AMD EPYC).", "r²SCAN+rVV10 single point, 3 runs (12 atoms): from 12 s (16 k-points) to 35 s (32 k-points, spin-polarised) on 4 vCPUs (Intel Xeon), summing to 68 s.", "r²SCAN+rVV10 relaxation (12 atoms, 32 k-points, 5 steps): 6 s on 16 vCPUs (AMD EPYC).", "r²SCAN+rVV10 single point with band energies, 2 runs (12 atoms, 32 k-points): 9 s (bands at 30 k-points) and 10 s (bands at 62 k-points) on 16 vCPUs (Intel Xeon).", "r²SCAN+rVV10 single point with band energies (12 atoms, 32 k-points, bands at 10 k-points): 20 s on 4 vCPUs (Intel Xeon).", "r²SCAN+rVV10+SOC single point with band energies (12 atoms, 16 k-points, bands at 12 k-points): 6 s on 16 vCPUs (AMD EPYC).", "Together these used 15 vCPU-minutes."]}}